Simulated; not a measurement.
{"formula": "La2Ir4AuGe3", "space_group": "P-4m2", "property": "electric field gradients and quadrupole couplings", "method": {"name": "r²SCAN", "program": "dft", "known_error": "These runs use's own PAW data, which differ from the ground state's."}, "notes": ["The gradients are for atoms at rest. Vzz is the tensor's principal value of largest size. A coupling is the size of eQVzz/h, for the isotope's tabulated quadrupole moment Q (Stone, IAEA, INDC(NDS)-0833, 2021). A site's number counts its element's sites in the structure's order.", "Spin–orbit coupling is left out, which can move the gradients at and beside Ir and Au. In our tests it moved some heavy elements' by next to nothing, and Bi's in Bi₂Se₃ by over half."], "values": {"sites": {"La": {"Vzz_1e21_V_per_m2": 4.92, "asymmetry": 0.27, "isotope": "139La", "quadrupole_coupling_size_MHz": 24.5, "highest_NQR_line_MHz": 5.22}, "Ir1": {"Vzz_1e21_V_per_m2": 9.38, "asymmetry": 0.0, "isotope": "191Ir", "quadrupole_coupling_size_MHz": 185, "highest_NQR_line_MHz": 92.5}, "Ir2": {"Vzz_1e21_V_per_m2": 9.95, "asymmetry": 0.0, "isotope": "191Ir", "quadrupole_coupling_size_MHz": 196, "highest_NQR_line_MHz": 98.2}, "Ir3": {"Vzz_1e21_V_per_m2": -13.3, "asymmetry": 0.02, "isotope": "191Ir", "quadrupole_coupling_size_MHz": 263, "highest_NQR_line_MHz": 132}, "Au": {"Vzz_1e21_V_per_m2": -3.03, "asymmetry": 0.0, "Vzz_axis": "along c", "isotope": "197Au", "quadrupole_coupling_size_MHz": 40.0, "highest_NQR_line_MHz": 20.0}, "Ge1": {"Vzz_1e21_V_per_m2": -6.71, "asymmetry": 0.0, "isotope": "73Ge", "quadrupole_coupling_size_MHz": 31.8, "highest_NQR_line_MHz": 5.3}, "Ge2": {"Vzz_1e21_V_per_m2": -6.17, "asymmetry": 0.09, "isotope": "73Ge", "quadrupole_coupling_size_MHz": 29.2, "highest_NQR_line_MHz": 4.87}}}, "structure": {"cell": {"a": 4.249, "c": 10.599}, "sites": [["La", "2g", 0, 0.5, 0.2525], ["Ir", "1a", 0, 0, 0], ["Ir", "1b", 0.5, 0.5, 0], ["Ir", "2g", 0, 0.5, 0.6478], ["Au", "1c", 0.5, 0.5, 0.5], ["Ge", "1d", 0, 0, 0.5], ["Ge", "2g", 0, 0.5, 0.8766]], "relaxed_in": "r²SCAN", "starting_structure": "a calculated one from the Alexandria database"}, "ground_state": {"method": "r²SCAN", "program": "dft", "energy_above_hull_meV_per_atom": 81, "magnetic_order": "none"}, "notes_on_the_results": {"notes": ["By Löwdin's projections in the DFT code, Au's d orbitals hold 9.58 electrons, and dxy + dx²−y² − (dxz + dyz)/2 − dz² is −0.02, with z along the axis of Vzz. These counts move charge from anions to cations, so they compare only between sites with like neighbours, and to about 0.03 electron. A positive imbalance makes Vzz more positive, but uneven p orbitals, which aren't counted, often outweigh it.", "The gradient at Au is less sure than the known error says. Those of linear gold(I) were 11 to 38% too small, and those of square-planar gold(III) up to 1.9 mm/s off, most of all where the measured one is near zero.", "The gradient at Ir1, Ir2 and Ir3 is less sure than the known error says.", "At La, Ir1, Ir2, Ir3, Ge1 and Ge2, a coarser mesh of k-points may change the gradient by up to a quarter, or by 0.04 × 10²¹ V/m² where it is small."]}, "run_times": {"this_property": ["r²SCAN single point with electric field gradients (10 atoms, 2,000 k-points): 2.6 min on 4 vCPUs (Intel Xeon).", "r²SCAN single point with electric field gradients on a coarser k-mesh as a check (10 atoms, 968 k-points): 93 s on 4 vCPUs (Intel Xeon).", "r²SCAN single point (10 atoms, 432 k-points): 28 s on 4 vCPUs (AMD EPYC).", "Together these used 19 vCPU-minutes."]}}